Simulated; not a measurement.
{"material": "amorphous Ge₂₉As₁₂Te₅₉", "family": "infrared chalcogenide glasses", "design": {"base": "Te", "second": "Ge", "second_percent": 29, "third": "As", "third_percent": 12, "fourth": null, "fourth_percent": 0}, "nominal_atomic_percent": {"As": 12.0, "Ge": 29.0, "Te": 59.0}, "method": "One cell of this glass, which learned potentials quenched from the melt and DFT then relaxed. One cell's values scatter about the glass's. The melts were cooled under a load, which was chosen to bring six trial glasses near their measured densities. So fast a quench leaves more disorder than a real glass has, and the composition may really crystallise or unmix. VASP then calculated the cells in r²SCAN+rVV10 at one k-point, without spin. A cell counts as relaxed if no force is over 0.15 eV/Å. A learned potential proposes how the ions follow a strain or a field, and directions in which it slides are pinned. That can leave one cell's modulus a fifth too high. The moduli are Voigt's averages, an upper bound. Neighbours are counted within 0.4 Å of the sum of their covalent radii but not across four-membered rings, and their means are over the atoms. The mean bond length averages each kind of bond's median. The formation energy is from the elements' crystals and molecules, whose runs had their own cutoff and k-meshes, with no correction. The electrons' responses are plain r²SCAN's. The spectrum is of independent electrons on a finer mesh, with the empty bands raised by HSE06's shift. Tauc's line is fitted where α is 100,000 to 400,000 per cm. The index is at 1550 nm, from that spectrum alone. The index leaves out the defects' absorption, below the Tauc gap or under 0.25 eV in r²SCAN. A nearly gapless cell's index can be a fifth from the others'.", "check_against_measurements": {"summary": "Against measurements on chalcogenide films and glasses, this method's mean error, and its root-mean-square error in a change, were: density 3% low and 4% (32 cases, and 1 with no value); Young's modulus 14% low and 20% (32 cases); index 7% high and 11% (18 cases); dielectric constant κ 4% high and 24% (8 cases, and 2 with no value); Tauc gap 22% low and 29% (27 cases). Over amorphous materials of all sorts, they were 1% high and 2% for 50 bond lengths, and 1% high and 13% for 53 coordination numbers. Between like materials the Tauc gap did no better than predicting no change. There were too few cases to judge dielectric constant κ. No formation energy or thermal conductivity was compared.", "properties": {"density": {"bar": "met", "least_change_taken_as_resolved": "10%"}, "Young's modulus": {"bar": "missed, with an error in a change of 20%, against a bar of 13% and 44% for predicting no change", "least_change_taken_as_resolved": "22%"}, "refractive index": {"bar": "missed, with an error in a change of 11%, against a bar of 3.5% and 22% for predicting no change", "least_change_taken_as_resolved": "13%"}, "mean bond length": {"bar": "missed, with an error in a change of 2.7% among films, against a bar of 2% and 22% for predicting no change", "least_change_taken_as_resolved": "4%"}, "mean coordination number": {"bar": "missed, with an error in a change of 13% (15% among films), against a bar of 10% and 69% for predicting no change", "least_change_taken_as_resolved": "17%"}}, "failed": {"Tauc gap, between like materials": "an error in a change of 29%, against a bar of 9% and 24% for predicting no change"}}, "atoms_in_the_cell": {"As": 12, "Ge": 29, "Te": 59}, "density_g_per_cm3": 5.395, "youngs_modulus_gpa": 20.321, "mean_coordination": 2.68, "mean_bond_length_angstrom": 2.676, "formation_energy_ev_per_atom": 0.076, "bulk_modulus_gpa": 19.181, "shear_modulus_gpa": 7.678, "failures": [], "structure_from_the_learned_potential": {"cubic_cell_side_angstrom": 14.745, "positions_angstrom": {"As": [[9.052, 11.696, 8.26], [10.445, 8.251, 9.968], [13.971, 6.01, 14.649], [9.971, 2.792, 7.643], [7.922, 14.381, 5.227], [3.236, 2.98, 11.962], [3.335, 1.184, 4.749], [2.824, 12.526, 13.63], [2.667, 3.479, 4.146], [0.444, 6.17, 3.791], [12.826, 3.745, 14.385], [14.608, 14.505, 9.438]], "Ge": [[5.838, 11.221, 5.56], [2.72, 12.211, 3.436], [6.257, 0.442, 2.413], [3.279, 3.72, 9.622], [13.331, 8.857, 12.655], [13.122, 2.431, 3.252], [0.712, 5.774, 12.664], [13.987, 11.757, 0.633], [0.863, 5.169, 1.537], [14.144, 12.392, 12.889], [13.69, 8.163, 3.938], [4.293, 3.667, 2.242], [10.505, 9.724, 7.983], [13.888, 2.243, 9.267], [3.488, 8.829, 4.757], [10.65, 13.363, 2.429], [2.544, 10.071, 12.904], [6.284, 0.988, 13.384], [8.056, 2.741, 10.413], [9.02, 9.244, 13.355], [11.84, 14.247, 6.082], [8.789, 3.963, 14.357], [9.243, 6.161, 7.175], [7.962, 8.14, 9.878], [11.384, 9.705, 1.38], [3.724, 12.25, 9.901], [5.382, 0.494, 9.697], [2.255, 6.8, 5.408], [3.031, 1.039, 7.272]], "Te": [[11.198, 7.807, 13.822], [1.592, 13.219, 1.12], [11.105, 5.925, 8.985], [0.551, 2.592, 1.605], [1.097, 13.852, 7.075], [7.012, 6.176, 8.488], [3.254, 0.383, 11.245], [3.476, 6.321, 9.765], [4.232, 1.459, 0.855], [7.63, 0.106, 11.012], [8.641, 9.715, 1.192], [7.686, 6.12, 0.855], [4.09, 5.048, 5.754], [5.85, 11.431, 11.522], [6.711, 3.691, 12.569], [8.63, 11.753, 5.609], [12.328, 13.413, 8.747], [9.361, 11.345, 11.845], [13.097, 7.77, 6.48], [8.54, 1.025, 0.287], [6.857, 10.269, 8.702], [6.792, 4.303, 2.795], [14.349, 10.657, 3.557], [11.209, 0.608, 13.507], [11.508, 11.304, 3.886], [1.339, 3.186, 7.889], [12.947, 10.574, 7.531], [0.895, 7.206, 7.586], [8.692, 12.863, 0.769], [2.682, 10.799, 6.276], [14.312, 14.476, 4.816], [11.626, 7.377, 2.688], [9.247, 4.171, 5.516], [8.651, 0.513, 7.611], [2.572, 9.666, 2.468], [6.039, 8.656, 4.725], [5.167, 13.473, 7.803], [0.617, 3.247, 11.988], [5.466, 2.806, 8.477], [13.9, 0.149, 12.317], [11.32, 3.851, 1.74], [3.326, 5.868, 1.104], [14.195, 7.164, 10.865], [7.256, 7.608, 12.33], [5.862, 1.855, 4.783], [0.447, 9.227, 14.522], [3.309, 6.316, 12.572], [12.412, 2.059, 6.84], [0.907, 11.235, 11.042], [12.708, 14.377, 1.273], [13.72, 4.401, 5.099], [9.95, 0.705, 3.878], [12.293, 11.017, 11.494], [5.383, 12.501, 14.159], [9.732, 8.363, 5.85], [10.89, 4.786, 12.613], [10.68, 2.315, 11.221], [3.482, 9.798, 8.772], [5.364, 12.499, 3.048]]}}, "structure_relaxed_by_dft": {"cubic_cell_side_angstrom": 14.8, "positions_angstrom": {"As": [[9.038, 11.521, 8.32], [10.533, 8.155, 10.006], [14.027, 6.191, 0.01], [10.05, 2.553, 7.715], [8.217, 14.278, 5.128], [3.26, 3.021, 12.047], [2.978, 1.187, 4.86], [3.077, 12.354, 13.398], [2.579, 3.508, 4.156], [0.495, 6.139, 3.814], [12.779, 3.968, 14.463], [14.215, 0.284, 10.002]], "Ge": [[5.652, 11.46, 5.403], [2.617, 12.131, 3.121], [6.167, 0.283, 2.495], [3.348, 3.869, 9.722], [13.395, 9.366, 12.19], [13.129, 2.431, 3.292], [0.689, 5.958, 12.777], [14.123, 11.737, 0.331], [0.889, 5.176, 1.519], [14.16, 12.58, 12.712], [13.714, 8.041, 3.866], [4.267, 3.503, 2.292], [10.557, 9.576, 7.99], [13.844, 2.794, 9.528], [3.399, 9.019, 4.671], [10.948, 13.205, 2.473], [2.486, 10.019, 12.448], [6.423, 0.925, 13.568], [8.042, 2.986, 10.563], [9.124, 9.359, 13.356], [12.387, 14.084, 6.102], [8.717, 4.019, 14.694], [9.265, 5.994, 7.271], [8.067, 7.983, 10.019], [11.545, 9.678, 1.331], [4.085, 12.429, 9.833], [5.401, 0.622, 9.69], [2.31, 6.913, 5.386], [2.729, 0.976, 7.428]], "Te": [[11.458, 8.179, 13.693], [1.676, 13.172, 0.675], [11.138, 5.798, 9.088], [0.504, 2.617, 1.65], [0.621, 14.036, 7.142], [7.036, 6.064, 8.623], [3.271, 0.417, 11.22], [3.556, 6.479, 9.938], [4.225, 1.33, 0.83], [7.693, 0.28, 10.97], [8.786, 9.658, 1.127], [7.499, 6.041, 1.235], [4.137, 5.124, 5.62], [6.025, 11.086, 11.437], [6.624, 3.625, 12.857], [8.631, 11.697, 5.604], [11.667, 14.401, 9.779], [9.009, 11.474, 11.741], [13.245, 7.595, 6.527], [8.713, 0.928, 0.532], [6.978, 9.924, 8.592], [6.77, 3.956, 2.953], [14.43, 10.497, 3.375], [11.248, 0.81, 13.798], [11.723, 11.244, 4.104], [1.347, 3.308, 8.057], [13.081, 10.186, 7.671], [1.065, 7.303, 7.645], [8.837, 12.832, 0.919], [2.553, 11.133, 6.017], [14.543, 14.362, 4.478], [11.659, 7.258, 2.578], [9.19, 3.953, 5.666], [8.516, 0.381, 7.623], [2.561, 9.535, 2.26], [5.962, 8.849, 4.802], [5.424, 13.595, 7.803], [0.636, 3.446, 12.017], [5.476, 2.923, 8.487], [14.231, 0.362, 12.642], [11.304, 3.824, 1.785], [3.43, 5.785, 1.159], [14.265, 7.231, 10.863], [7.411, 7.566, 12.509], [5.566, 1.431, 4.864], [0.457, 9.361, 14.174], [3.35, 6.332, 12.743], [12.52, 1.962, 6.989], [0.917, 11.555, 10.853], [12.857, 14.469, 1.266], [13.84, 4.436, 5.203], [10.509, 0.399, 4.192], [12.099, 11.85, 11.112], [5.64, 12.167, 14.078], [9.875, 8.153, 5.886], [10.749, 5.007, 12.914], [10.71, 2.511, 11.468], [3.284, 10.172, 8.651], [5.302, 12.444, 2.779]]}}, "run_times": ["melt and quench on a learned NEP in LAMMPS, and an anneal on PET-MAD-S 1.6, 6 runs (100 atoms): 785 to 824 s each on 4 vCPUs (AMD EPYC).", "r²SCAN+rVV10 relaxation in VASP, 6 runs (100 atoms): 827 to 2,370 s each on 16 vCPUs (AMD EPYC, Intel Xeon).", "r²SCAN response to a field in VASP, 3 runs (100 atoms): 1,444 to 4,197 s each on 16 vCPUs (Intel Xeon).", "r²SCAN+rVV10 force constants in VASP, 3 runs (100 atoms): 592 to 845 s each on 16 vCPUs (AMD EPYC, Intel Xeon).", "r²SCAN+rVV10 elastic constants in VASP, 6 runs (100 atoms): 971 to 2,530 s each on 16 vCPUs (AMD EPYC, Intel Xeon).", "HSE06 levels in VASP, 4 runs (100 atoms): 169 to 253 s each on 16 vCPUs (AMD EPYC, Intel Xeon).", "r²SCAN optical spectrum in VASP, 4 runs (100 atoms): 366 to 1,021 s each on 16 vCPUs (AMD EPYC, Intel Xeon).", "r²SCAN response to a field in VASP, with no result: 94 s on 16 vCPUs (AMD EPYC)."]}